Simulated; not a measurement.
{"series": "The resistance of the (103)[010] symmetric tilt boundary in C11b conductors", "what_changes": "the conductor, and with it any crystal structure and the boundary's lowest form, such as which element lies on its plane", "about": "These values are gathered from the members' own records, and the series may have further members that aren't given here. A pair of members is compared in the methods that have both. The methods disagree on it if two put it in opposite orders, each by more than any stated margin, and it's otherwise too close to tell if one is within that margin. Signs are counted likewise. A percentage is null where the mean size is within the margin. Agreement between methods doesn't show that they're right.", "quantities": [{"quantity": "the specific resistance at 300 K, in fΩ m²", "methods_and_checks": [{"for": ["MoSi2 (C11b)"], "about": "Landauer transmission from plane-wave DFT, in r²SCAN, PBEsol and LAK (the meta-GGA of Lebeda, Aschebrock and Kümmel), across one flat, ordered boundary that r²SCAN relaxed from potentials' proposals. The resistance leaves out the perfect crystals' ballistic one. We found no usable measurement of the resistance of a boundary or fault in such a compound. On elemental metals' clean boundaries this method missed its lab check, as in earlier studies, since real polycrystals resisted up to several times as much."}, {"for": ["WSi2 (C11b)"], "about": "Landauer transmission from plane-wave DFT, in r²SCAN, PBEsol, LAK (the meta-GGA of Lebeda, Aschebrock and Kümmel) and PBEsol+SOC (with spin–orbit coupling), across one flat, ordered boundary that r²SCAN relaxed from potentials' proposals. The resistance leaves out the perfect crystals' ballistic one. We found no usable measurement of the resistance of a boundary or fault in such a compound. On elemental metals' clean boundaries this method missed its lab check, as in earlier studies, since real polycrystals resisted up to several times as much."}], "members": [{"member": "MoSi2 (C11b)", "note": "In r²SCAN, PBEsol and LAK: a crystal has few channels. ", "r²SCAN": 8.37, "PBEsol": 7.22, "LAK": 9.6}, {"member": "WSi2 (C11b)", "note": "In r²SCAN, PBEsol, LAK and PBEsol+SOC: a crystal has few channels. ", "r²SCAN": 6.41, "PBEsol": 6.16, "LAK": 6.65, "PBEsol+SOC": 6.36}], "agreement": {"margin": 0.02, "all methods": {"on_each_member's_sign": {"agree": 2, "disagree": 0}, "on_each_pair's_order": {"agree": 1, "disagree": 0}}, "PBEsol against r²SCAN": {"on_each_member's_sign": {"agree": 2, "disagree": 0}, "on_each_pair's_order": {"agree": 1, "disagree": 0}, "mean_difference": -0.7, "mean_absolute_difference_as_percent_of_the_mean_size": 9.5, "mean_absolute_difference_in_changes_between_members_as_percent_of_their_mean_size": 45.9}, "LAK against r²SCAN": {"on_each_member's_sign": {"agree": 2, "disagree": 0}, "on_each_pair's_order": {"agree": 1, "disagree": 0}, "mean_difference": 0.735, "mean_absolute_difference_as_percent_of_the_mean_size": 9.9, "mean_absolute_difference_in_changes_between_members_as_percent_of_their_mean_size": 50.5}}}]}